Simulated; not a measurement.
{"formula": "SrGaAs", "space_group": "Pnma", "property": "band gap", "method": {"name": "HSE06, without phonons or spin–orbit coupling", "program": "dft", "known_error": "In our tests HSE06 closed several narrow gaps, of up to 0.3 eV, and an optical one of 0.75 eV. A zero can also be false where the real crystal has a lower symmetry."}, "caution": "The crystal's structure or ground state is in some doubt; see the notes after the results.", "values": {"band_gap_eV": 0.0}, "structure": {"cell": {"a": 7.474, "b": 4.648, "c": 8.845}, "sites": [["Sr", "4c", 0.1279, 0.25, 0.1651], ["Ga", "4c", 0.4917, 0.25, 0.9299], ["As", "4c", 0.1611, 0.25, 0.8203]], "relaxed_in": "r²SCAN+rVV10", "starting_structure": "a calculated one from the Alexandria database"}, "ground_state": {"method": "r²SCAN+rVV10", "program": "dft", "energy_above_hull_meV_per_atom": 19, "band_gap_eV": 0.0, "magnetic_order": "none"}, "notes_on_the_results": {"notes": ["The valence and conduction bands overlap, by at least 0.12 eV.", "The remaining notes are on the crystal's structure and ground state.", "The ground state's bands, in r²SCAN+rVV10, touch or overlap only slightly, and that functional can close a real gap."]}, "run_times": {"this_property": ["HSE06 single point with band energies (12 atoms, 54 k-points, bands at 10 k-points): 4.2 min on 16 vCPUs (AMD EPYC)."]}}